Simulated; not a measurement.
{"formula": "CsK2YbCr2O8", "space_group": "Cm", "property": "orbital make-up of the electronic states", "method": {"name": "r²SCAN+U (U = 1 eV on Cr), with Löwdin's projections of the states", "program": "our DFT code", "known_error": "In our tests on eleven compounds of Cr to Ni, VASP's U, which acts on other orbitals than our DFT code's, gave the d states 1 to 9 points more of the valence edge, in one made the lowest empty state another band's, and moved the d states' centre up by up to 0.4 eV and the anion's p down by up to 0.6 in the five where those were compared, while another choice of orbitals often changes a share by 10 to 60% of itself."}, "notes": ["Our DFT code projects the states on free atoms' orbitals, made orthogonal by Löwdin's method, and our own script averages over energy, so counts and shares are approximate.", "A shell's centre is the mean energy of the middle 80% of its filled states, over all its element's atoms, and its marks are the means around their 10% and 90% points. Its count includes its share of the bonds, so a formally empty shell has one too.", "What a shell has below the lowest energy that is counted, as in the 2s bands of N, O and F, is left out, so its count can be short.", "Energies are from the Fermi level, and states are counted down to −12 eV, or −17 for Cs 5p and K 3p. A shell may have gaps between its marks, so its centre is a mean and needn't be a level. Weight in a distant band can pull a mark far out, and the centre too.", "The U lowers the filled states of the shell that it acts on and raises the empty ones, so these figures depend on its size.", "Densities of states are of both spins, and are converged to about 5%, except beside narrow peaks and in dips. Those at the Fermi level are averaged over about 0.1 eV, so beside a steep edge they take in its tail.", "The empty d shells of Cs and K aren't projected on, though those of Ca, Sr and Ba are. So the other atoms' figures take in part of that weight, and can read up to about a fifth higher than they would beside one of those three.", "The rest of the states lies in shells that aren't named, such as most elements' outer s, or in no orbital, as between the atoms. Most metals' empty p shells aren't projected on, so their neighbours' counts and shares take in part of that weight.", "The d shell of Yb is wide enough to take in part of the neighbours' states, so its weight in the filled states and at the Fermi level can be too high.", "These states are calculated without spin–orbit coupling, which would split Cs 5p and Yb 4f.", "The remaining notes are on the crystal's structure and ground state.", "r²SCAN binds trivalent Yb too weakly, by about 0.6 eV for each Yb atom beyond its usual error, and divalent YbCl₂ by 0.4, in our tests against measurement. It also puts Yb's filled 4f levels too high, which narrows the gap of a compound of divalent Yb or closes it.", "r²SCAN+U can choose the wrong magnetic order, or give one to a crystal that really has none.", "With a U, an order of the d orbitals can distort a crystal far more than it really does."], "caution": "The crystal's structure or ground state is in some doubt; see the notes after the results.", "structure": {"cell": {"a": 10.212, "b": 5.9, "c": 7.743, "beta": 90.01}, "sites": [["Cs", "2a", 0, 0, 0], ["K", "2a", 0.3294, 0, 0.3093], ["K", "2a", 0.6627, 0, 0.6904], ["Yb", "2a", 0.9962, 0, 0.4998], ["Cr", "2a", 0.3293, 0, 0.7479], ["Cr", "2a", 0.6623, 0, 0.2518], ["O", "2a", 0.173, 0, 0.6652], ["O", "2a", 0.3185, 0, 0.9585], ["O", "2a", 0.6515, 0, 0.0412], ["O", "2a", 0.8174, 0, 0.3325], ["O", "4b", 0.0846, 0.2652, 0.3329], ["O", "4b", 0.4077, 0.2329, 0.6677]], "relaxed_in": "r²SCAN+U (U = 1 eV on Cr)", "starting_structure": "a calculated one from the Open Quantum Materials Database"}, "values": {"filled_shells": {"Cs 5p": {"electrons_per_atom": 5.9, "centre_eV": -8.26, "lower_mark_eV": -8.3, "upper_mark_eV": -7.1}, "K 3p": {"electrons_per_atom": 6.0, "centre_eV": -13.85, "lower_mark_eV": -13.9, "upper_mark_eV": -13.8}, "Yb 5d": {"electrons_per_atom": 1.1, "centre_eV": -4.77, "lower_mark_eV": -6.4, "upper_mark_eV": -2.5}, "Yb 4f": {"electrons_per_atom": 13.2, "centre_eV": -1.54, "lower_mark_eV": -2.4, "upper_mark_eV": -0.9}, "Cr 3d": {"electrons_per_atom": 3.9, "centre_eV": -5.24, "lower_mark_eV": -6.0, "upper_mark_eV": -1.8}, "O 2p": {"electrons_per_atom": 4.9, "centre_eV": -4.18, "lower_mark_eV": -5.8, "upper_mark_eV": -2.6}}, "states_at_the_fermi_level_per_eV_per_atom": 0.27, "mean_states_per_eV_per_atom_in_ranges_from_the_fermi_level": {"−1.5 to 0 eV": 0.29, "−0.3 to 0 eV": 0.41, "0 to 0.3 eV": 0.23, "0 to 1.5 eV": 0.22}, "shares_at_the_fermi_level_percent": {"Yb 4f": 49, "O 2p": 24, "Cr 3d": 23, "Yb 5d": 1, "the rest": 3}, "states_at_the_fermi_level_per_eV_per_atom_of_its_element": {"Yb 5d": 0.038, "Yb 4f": 1.82, "Cr 3d": 0.43, "O 2p": 0.11}}, "ground_state": {"method": "r²SCAN+U", "program": "our DFT code", "energy_above_hull_meV_per_atom": 54, "magnetic_order": "ferrimagnetic", "kind_of_order_is_decided_in_this_method": false}, "notes_on_the_results": {"notes": ["Within 1.5 eV of the Fermi level the density of states, per eV and atom and averaged over about 0.1 eV, is highest (1.07) at the lower end of that range. Unaveraged, it is under 0.002, as in a gap or a very light band, from about +0.82 to +1.17 eV.", "The remaining notes are on the crystal's structure and ground state.", "The crystal's relaxation began in space group P-3m1 with 14 atoms in the primitive cell, and didn't keep that symmetry.", "The magnetic order is undecided, since the lowest states are too close to rank with confidence.", "The electrons with a U may settle in several states, and this is the lowest that a search found in this cell.", "The crystal comes out as a metal with its U, which suits insulators: a U favours moments, and an order of charges or orbitals that would open a gap can be missed."]}, "run_times": {"this_property": ["Our DFT code, r²SCAN+U single point with density of states (14 atoms, 245 k-points, 1,521-point k-mesh for the density of states, spin-polarised): 6.5 min on 16 vCPUs (Intel Xeon)."]}}